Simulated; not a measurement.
{"formula": "RbCoFeF6", "space_group": "P-1", "property": "effective masses", "method": {"name": "r²SCAN+U without spin–orbit coupling or phonons, as the bare bands' conductivity masses, averaged over each edge's carriers at 300 K", "program": "The DFT code and BoltzTraP2 26.3.1"}, "notes": ["A carrier's mass is the harmonic mean over directions.", "The distance to the next band is the least at one k-point, among the states within 0.1 eV of the edge.", "A density-of-states mass is that of one band with both spins which would hold as many carriers.", "The moments are held in their order, which a real crystal may have lost at 300 K. Another order, even of nearly the same energy, can halve or double a heavy mass.", "Values are capped at 50 mₑ. A heavier mass is only rough, and the interpolation's noise can make it far too light.", "These masses can depend strongly on the U, and with the same U two codes differed by a quarter in one of our tests. Real carriers in such a crystal may hop as small polarons, which are left out.", "Coordinates of k are in the reciprocal axes of the conventional cell.", "The remaining notes are on the crystal's structure and ground state.", "The crystal's structure is within 0.1 Å of space group C2/m.", "In our tests on five chlorides and bromides, the gap in r²SCAN with a U was up to 1.5 eV too narrow. We have tested no fluoride, whose gap may be several eV too narrow.", "r²SCAN+U can choose the wrong magnetic order, or give one to a crystal that really has none.", "With a U, an order of the d orbitals can distort a crystal far more than it really does."], "caution": "Some of these results are doubtful; see the notes after them.", "structure": {"cell": {"a": 7.242, "b": 7.356, "c": 7.365, "alpha": 90.67, "beta": 119.38, "gamma": 119.47}, "sites": [["Rb", "2i", 0.2406, 0.6385, 0.345], ["Co", "1a", 0, 0, 0], ["Co", "1d", 0.5, 0, 0], ["Fe", "1b", 0, 0, 0.5], ["Fe", "1e", 0.5, 0.5, 0], ["F", "2i", 0.1408, 0.0727, 0.3279], ["F", "2i", 0.2409, 0.9265, 0.6689], ["F", "2i", 0.2422, 0.9146, 0.0697], ["F", "2i", 0.25, 0.3109, 0.6894], ["F", "2i", 0.2599, 0.3316, 0.0744], ["F", "2i", 0.3587, 0.6714, 0.9266]], "relaxed_in": "r²SCAN+U (U = 2.3 eV on Co and 2.5 eV on Fe)", "starting_structure": "a calculated one from the Alexandria database"}, "values": {"electron_mass_mₑ": "over 50", "electron_masses_by_direction_mₑ": {"at 8° from [111]": "over 50", "at 18° from [01−1]": "over 50", "at 17° from a": "over 50"}, "electron_density_of_states_mass_mₑ": 31, "effective_density_of_conduction_states_at_300_K_per_cm3": 4.4e+21, "conduction_bottom_at": "zone-boundary point k = (−0.5, 0.5, 0.5)", "distance_to_the_next_conduction_band_of_its_spin_eV": 0.03, "distance_to_the_conduction_bottom_of_the_other_spin_eV": 0.0, "hole_mass_mₑ": 8.8, "hole_masses_by_direction_mₑ": {"along a": 3.4, "at 22° from the normal to the ac plane": 25, "at 2° from the normal to the ab plane": "over 50"}, "hole_density_of_states_mass_mₑ": 9.2, "effective_density_of_valence_states_at_300_K_per_cm3": 7e+20, "valence_top_at": "zone-boundary point k = (0, 0, 0.5)", "distance_to_the_next_valence_band_of_its_spin_eV": 0.11, "distance_to_the_valence_top_of_the_other_spin_eV": 0.02}, "ground_state": {"method": "r²SCAN+U", "program": "dft", "energy_above_hull_meV_per_atom": 12, "magnetic_order": "ferrimagnetic"}, "notes_on_the_results": {"notes": ["The conduction band comes within 0.02 eV of its bottom at the zone-boundary point k = (0, 0, 0.5) too.", "Electrons, whose edge lies at the zone-boundary point k = (−0.5, 0.5, 0.5): 110 mₑ at 8° from [111], 240 at 18° from [01−1] and 510 at 17° from a, with a harmonic mean of 200. Their band comes within 0.02 eV of that edge at the zone-boundary point k = (0, 0, 0.5), where the gap counts as direct. Their density-of-states mass, that of one band with both spins which would hold as many carriers as all their valleys do, is 31.4 mₑ. At the edge's own wavevector, the next band of its spin lies 0.04 eV higher. Among the states within 0.1 eV of the edge, that vertical distance falls to about 0.03 eV. The other spin's edge lies at about the same level.", "Holes, whose edge lies at the zone-boundary point k = (0, 0, 0.5): 3.37 mₑ along a, 25.4 at 22° from the normal to the ac plane and 220 at 2° from the normal to the ab plane, with a harmonic mean of 8.80. Their density-of-states mass, that of one band with both spins which would hold as many carriers as all their valleys do, is 9.19 mₑ. At the edge's own wavevector, the next band of its spin lies 0.18 eV lower. Among the states within 0.1 eV of the edge, that vertical distance falls to about 0.11 eV. The other spin's edge lies about 0.02 eV lower.", "The remaining notes are on the crystal's structure and ground state.", "The crystal's relaxation began in space group Imma with 18 atoms in the primitive cell, and didn't keep that symmetry.", "Its opposed Co and Fe moments are equal, as in an antiferromagnet, and it counts as ferrimagnetic only because no symmetry relates their sites."], "on_the_method": {"known_error": "We have no test on magnets or on bands as narrow as its electrons' and holes', whose masses depend strongly on the functional and the U, and whose real carriers often hop as small polarons."}}, "run_times": {"this_property": ["r²SCAN+U single point with band energies, 4 runs (18 atoms, 144 k-points, spin-polarised): from 39 s (bands at 112 k-points) to 1.9 min (bands at 320 k-points) on 16 vCPUs (Intel Xeon), summing to 5.4 min.", "BoltzTraP2, band interpolation and Boltzmann transport (18 atoms, 10 bands, 372 irreducible k-points): 7 s on 4 vCPUs (AMD EPYC).", "Together these used 87 vCPU-minutes."]}}